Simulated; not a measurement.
{"formula": "Cs2GeCl5F", "space_group": "I4mm", "property": "spin–orbit splittings at the band edges", "method": {"name": "r²SCAN with spin–orbit coupling", "program": "dft", "known_error": "In our tests on 11 semiconductors with no atom heavier than tellurium, r²SCAN's split-off energies were typically 5% under the measured ones (in Carrier and Wei, arXiv:cond-mat/0403409), while its gaps are usually too narrow, and its spin splittings have had only one test against measurement (Sakano et al., arXiv:1205.3005)."}, "notes": ["The bands, and so the gap, were made self-consistent with spin–orbit coupling, with no atom moved.", "The remaining notes are on the crystal's structure and ground state.", "The gap of a halide in r²SCAN+rVV10 is typically 25 to 35% too narrow, by our tests."], "structure": {"cell": {"a": 7.065, "c": 10.162}, "sites": [["Cs", "4b", 0, 0.5, 0], ["Ge", "2a", 0, 0, 0.249], ["Cl", "2a", 0, 0, 0.4774], ["Cl", "8c", 0.2314, 0.2314, 0.2481], ["F", "2a", 0, 0, 0.0723]], "relaxed_in": "r²SCAN+rVV10", "starting_structure": "a calculated one from the Alexandria database"}, "values": {"r²SCAN_gap_without_the_coupling_eV": 2.94, "r²SCAN_gap_with_the_coupling_eV": 2.94, "valence_top_at": "Γ", "conduction_bottom_at": "Γ", "valence_spin_splitting_meV": 0, "valence_spin_splitting_coefficient_α_eV_Å": "under 0.05", "conduction_spin_splitting_meV": 0, "conduction_spin_splitting_coefficient_α_eV_Å": "under 0.05"}, "ground_state": {"method": "r²SCAN+rVV10", "program": "dft", "energy_above_hull_meV_per_atom": 17, "magnetic_order": "none"}, "notes_on_the_results": {"notes": ["Without the coupling, the valence edge at Γ has three levels within 253 meV. With it, the second pair of levels there lies 222 meV lower than the first, and the third 282 meV lower. The closest fit to one threefold level has a split-off energy of 79 meV. That doesn't count as a value, since unrelated levels can fit an energy so far under their spread by chance.", "Without the coupling, the conduction edge isn't a threefold level that lies clear of the other bands, so it gets no split-off energy.", "Spins at the valence edge: the band's two branches lie within 1 meV of each other. Near Γ they have no splitting that is linear in k, or one with a coefficient under 0.05 eV Å.", "Spins at the conduction edge: the band's two branches lie within 1 meV of each other. Near Γ they have no splitting that is linear in k, or one with a coefficient under 0.05 eV Å."]}, "run_times": {"this_property": ["r²SCAN single point, 2 runs (9 atoms): 8 s (144 k-points) and 11 s (75 k-points) on 4 vCPUs.", "r²SCAN single point with band energies, 2 runs (9 atoms, 75 k-points): 6 s (bands at 8 k-points) and 21 s (bands at 42 k-points) on 4 vCPUs.", "r²SCAN+SOC single point with band energies (9 atoms, 75 k-points, with a search for the band edges over many further k-points): 19 s on 16 vCPUs (AMD EPYC).", "Together these used 8.1 vCPU-minutes."]}}